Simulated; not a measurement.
{"formula": "Hg2PdF8", "space_group": "C2/m", "property": "orbital make-up of the electronic states", "method": {"name": "r²SCAN, with Löwdin's projections of the states", "program": "our DFT code", "known_error": "In our tests on 61 crystals, our DFT code and VASP agreed within 0.05 eV on a centre and 1 point on a share nine times in ten, but another choice of orbitals often changes a share by 10 to 60% of itself, and typically moves a centre by 0.1 eV, or by 0.3 for an early metal's d and 0.7 for a metal's p."}, "notes": ["Our DFT code projects the states on free atoms' orbitals, made orthogonal by Löwdin's method, and our own script averages over energy, so counts and shares are approximate.", "A shell's centre is the mean energy of the middle 80% of its filled states, over all its element's atoms, and its marks are the means around their 10% and 90% points. Its count includes its share of the bonds, so a formally empty shell has one too.", "What a shell has below the lowest energy that is counted, as in the 2s bands of N, O and F, is left out, so its count can be short.", "Energies are from the valence-band top, and states are counted down to −12 eV, or −17 for Hg 5d. A shell may have gaps between its marks, so its centre is a mean and needn't be a level. Weight in a distant band can pull a mark far out, and the centre too.", "The shares of the highest filled and the lowest empty state are means over any states that are degenerate with them. Those within 0.3 eV can differ, since a flatter band nearby can outweigh that state.", "The rest of the states lies in shells that aren't named, such as most elements' outer s, or in no orbital, as between the atoms. Most metals' empty p shells aren't projected on, so their neighbours' counts and shares take in part of that weight.", "These states are calculated without spin–orbit coupling, which would split Hg 5d.", "The remaining notes are on the crystal's structure and ground state.", "In our tests on compounds of Rh, Ir, Pd, Pt or Au with oxygen or a halogen, the gap in r²SCAN was typically 30 to 50% narrower than HSE06's, which may itself be too wide."], "structure": {"cell": {"a": 9.428, "b": 7.436, "c": 4.586, "beta": 108.84}, "sites": [["Hg", "4i", 0.341, 0, 0.6436], ["Pd", "2a", 0, 0, 0], ["F", "4i", 0.1214, 0, 0.7376], ["F", "4i", 0.4094, 0, 0.1973], ["F", "8j", 0.1352, 0.1767, 0.2482]], "relaxed_in": "r²SCAN", "starting_structure": "a calculated one from the Alexandria database"}, "values": {"filled_shells": {"Hg 5d": {"electrons_per_atom": 9.9, "centre_eV": -3.64, "lower_mark_eV": -5.1, "upper_mark_eV": -1.2}, "Pd 4d": {"electrons_per_atom": 7.5, "centre_eV": -3.36, "lower_mark_eV": -6.3, "upper_mark_eV": -0.3}, "F 2p": {"electrons_per_atom": 5.6, "centre_eV": -2.66, "lower_mark_eV": -5.4, "upper_mark_eV": -0.7}}, "shares_within_0.3_eV_of_the_valence_band_top_percent": {"F 2p": 63, "Pd 4d": 21, "Hg 5d": 14, "the rest": 1}, "shares_within_0.3_eV_of_the_conduction_band_bottom_percent": {"Pd 4d": 48, "F 2p": 40, "Hg 5d": 1, "the rest": 11}, "shares_of_the_highest_filled_state_percent": {"F 2p": 66, "Hg 5d": 17, "Pd 4d": 16, "the rest": 1}, "shares_of_the_lowest_empty_state_percent": {"Pd 4d": 48, "F 2p": 38, "Hg 5d": 2, "the rest": 12}}, "ground_state": {"method": "r²SCAN", "program": "our DFT code", "energy_above_hull_meV_per_atom": 5, "magnetic_order": "none"}, "run_times": {"this_property": ["Our DFT code, r²SCAN single point with density of states (11 atoms, 150 k-points, 1,300-point k-mesh for the density of states): 27 s on 16 vCPUs (Intel Xeon)."]}}